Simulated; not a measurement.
{"step": "Ru(C2H5)Cp(CO)2* → Ru(cyclo[CCHCHCHCH])(C2H5)(CO)2* + H*", "covered_by": "H*, 16 in the cell, or 10.1 a nm²", "abbreviations": {"Cp": "cyclopentadienyl, C5H5"}, "face": "Ru(0001)", "about": "Part of a network of reactions for the thermal atomic layer deposition of Ru on itself. The slab was cut from the crystal at rev-vdW-DF2's lattice (a = 2.711, c = 4.276 Å), and is 6.4 Å thick, with its lowest 50% of atoms held. In rev-vdW-DF2's tests of this slab with Cl, CO and an adatom, a finer k-mesh than the energies' moved an energy of adsorption by up to 0.01 eV (0.5%), a wider cell (where the site was the same) by 0.01 eV (0.6%), and more held layers by 0.07 eV (3.3%), where the percentages are of those energies' mean size.", "method": "Plane-wave PAW DFT in our DFT code. rev-vdW-DF2 made the structures and vibrations, from starts that learned potentials proposed, and r²SCAN+rVV10, optB88-vdW and RPBE are single points on those structures. optB88-vdW is close kin to rev-vdW-DF2, so their agreement shows little. RPBE has no dispersion, so it binds large fragments too weakly, to the slab and to each other. A star marks what is adsorbed. Energies are electronic, with no zero-point energy unless they say so. PET-MAD ran with D3 dispersion. The slab is Ru100, with its lowest 50 atoms held, in a cell of 1.59 nm² by 25 Å, with a dipole correction. Its k-mesh is 2×2 shifted for structures and 3×3 shifted for energies, which are extrapolated from a Gaussian smearing of 0.2 eV. Each energy had a search for lower electronic states. rev-vdW-DF2's also tested for a magnet, and the other methods have spin only where it found one. In a bond or a structure the slab's atoms are marked (s) and the layer's (l), and z is from the slab's highest atom under the layer alone. Atoms count as bonded within 1.22 times the sum of their covalent radii plus 0.1 Å, and hollows of different stacking aren't told apart. Wavenumbers are with the slab held still, so by the reduced mass the stretch of a bond to one of its atoms is too low, by up to about half where that atom is much the lighter. The layer is held still too, so the stretch of a heavy atom's bond to one of its light atoms can be several times too low. The layer's copies are spectators, and whatever the equation names is added to them. Every structure has that same count, which stay whole on the slab but are arranged anew, and its energy is taken against the layer alone, as its own search arranged it, which needn't be the lowest way. What is added can squeeze the spectators into the rest of a small cell, which can cost more than on a wide face at this coverage. Only a metal atom that is added, bare or in a complex, may bond to spectators, and not if one of its ligands is their like. Any other bond to one counts as another species, and so as another step. Whether such a layer would form, or last at a process's temperature, isn't tested here. Each reactant and product is at its lowest found, in a cell of its own with the whole layer. But Ru(C2H5)Cp(CO)2* was sought by landing the free molecule, so a lower form may lie behind a barrier. A path may pass through such a form, and the values still count from the given one.", "the_layer_alone_in_rev-vdW-DF2": {"copies_by_their_bonds": {"H to 3 Ru": 16}}, "search": "The learned potential PET-MAD began 18 scans and 40 guesses with the bonds half made, tried tops in 64 further arrangements of the spectators, and refined the lowest. DFT tried 3 of its lowest paths, and a lower one may exist. Moves between sites, of the spectators too, are taken to be faster than the step.", "known_errors": ["Against 15 barriers of small molecules on Ru, Rh, Ir and NiAl, derived from measurements (three are those of functionals that match molecular beams, one of them RPBE), the mean absolute error was 0.41 eV (46% of the mean size) in rev-vdW-DF2, 0.50 (55%) in r²SCAN+rVV10, 0.35 (39%) in optB88-vdW and 0.16 (18%) in RPBE. On average rev-vdW-DF2 put the 7 from the gas 0.56 eV (77%) too low, the 5 splittings on the surface 0.29 eV (31%) too low and the 3 recombinations 0.28 eV (22%) too high. In rev-vdW-DF2, 29 differences between them of over 0.2 eV (0.87 on average) were 58% off, and 86% had the right sign. So rev-vdW-DF2 missed our pass mark (0.2 eV and 25%, with differences under 50% off and 85% right in sign). RPBE met it. Trends between faces are barely tested. No measured case had a halogen, a precursor or a large ligand, or was on Mo or a silicide.", "In all 26 whole reactions that were checked against tabulated enthalpies (of metal halides, carbonyls and RuO₄), all four methods put the way from the gaseous precursor to the film too far uphill, by a mean 1.6 to 1.9 eV a molecule (47% to 57% of the mean size). Their spread doesn't show this error, and how it's shared among the steps is unknown.", "That check is of clean faces. Among spectators only two values were checked, water's binding among O on Ru and CO's barrier to burning among O on Rh (with 0.44 of a layer, against the measured 0.5), and the mean absolute error was 0.18 eV (20% of the mean size) in rev-vdW-DF2, 0.33 (37%) in r²SCAN+rVV10, 0.18 (21%) in optB88-vdW and 0.27 (30%) in RPBE. These are too few for a pass.", "A lower arrangement may exist. A fragment that is no step's reactant has seldom had such a start.", "Of 161 random states and tops on covered faces, a search twice as long from another seed found one lower by over 0.1 eV for 29 (18%), by 1.12 eV at most, and only a higher one for 25. It found one for 1 of the 2 that had none.", "In 14 random cases with no spin in the narrower cells, VASP's r²SCAN+rVV10 gave the saddles' heights over their two ends within 0.008 eV of this program's on average (1.0% of their mean size), and 0.04 eV at worst."], "outcome": "The top is a saddle that was converged on DFT's forces, with a negative curvature along its mode. DFT relaxations from its two sides gave the structures before and after it. Those could stop at 0.05 eV/Å, so either may be a shelf and no true minimum.", "top_above_the_reactants_eV": {"covered": {"rev-vdW-DF2": 0.41, "r²SCAN+rVV10": 0.38, "optB88-vdW": 0.59, "RPBE": 0.76, "range": "0.38 eV, 71% of their mean size (0.21 eV without RPBE)"}, "clean": {"rev-vdW-DF2": 0.19, "r²SCAN+rVV10": 0.15, "optB88-vdW": 0.3, "RPBE": 0.49}}, "top_above_the_free_molecule_eV": {"covered": {"rev-vdW-DF2": -2.05, "r²SCAN+rVV10": -2.53, "optB88-vdW": -1.79, "RPBE": 0.79, "range": "3.32 eV, 185% of their mean size (0.74 eV without RPBE)", "signs": "differ, but only by RPBE's"}, "clean": {"rev-vdW-DF2": -2.62, "r²SCAN+rVV10": -3.17, "optB88-vdW": -2.34, "RPBE": 0.15}}, "rise_of_the_top_from_the_clean_face_eV": {"rev-vdW-DF2": 0.57, "r²SCAN+rVV10": 0.63, "optB88-vdW": 0.56, "RPBE": 0.65, "range": "0.09 eV, 15% of their mean size (0.07 eV without RPBE)", "signs": "agree"}, "entrance": "PET-MAD pressed the molecule through the layer onto the slab and lifted it off in several ways, and DFT relaxed only the highest point of the lowest one or two, with the height of its centre held and springs that keep its bonds from stretching far, which can raise it. A point whose layer then moved by over 0.8 Å is passed over, so the easiest way in may be lower. It lay 3.1 Å from the slab, and at -0.30 eV against the free molecule in rev-vdW-DF2. So no clear barrier over the gas was seen, but the potential may hide one further in.", "rates": {"about": "By transition-state theory, at kT/h over the highest in free energy of the top and the two sides, with no tunnelling, diffusion or count of equivalent paths. Where two fragments meet, a constant is per site, and is to be multiplied by both coverages. The adsorbate's atoms vibrate harmonically on a rigid slab, with imaginary modes and those under 50 cm⁻¹ raised to that, which understates the entropy of what is loosely bound. They leave out the layer's own vibrations and the entropy of its arrangements. The products apart have no energy here, so no rise to them is counted.", "°C": [200, 300, 400], "forward": {"rev-vdW-DF2_zero_point_change_to_the_top_eV": -0.16, "rev-vdW-DF2_prefactor_over_the_top_at_300_°C_per_s": "9.6e+11", "log10_rate_constant_per_s": {"rev-vdW-DF2": [9.3, 9.8, 10.2], "r²SCAN+rVV10": [9.6, 10.0, 10.4], "optB88-vdW": [7.4, 8.2, 8.8], "RPBE": [5.5, 6.7, 7.6], "range": [4.1, 3.3, 2.8], "range_without_RPBE": [2.2, 1.8, 1.6]}}, "from_the_gas": {"about": "Of an ideal gas that is trapped at every collision, and then either leaves or takes this step, on 15 sites a nm². It assumes a free way to where the path begins, which may be a ready hole in the layer, so the real chance may be orders of magnitude lower.", "collisions_per_site_and_s_at_10_Pa": [5100.0, 4600.0, 4300.0], "log10_chance_per_collision_if_the_way_in_is_free": {"rev-vdW-DF2": [0.0, 0.0, 0.0], "r²SCAN+rVV10": [0.0, 0.0, 0.0], "optB88-vdW": [0.0, 0.0, 0.0], "RPBE": [-14.0, -12.7, -11.8], "range": [14.0, 12.7, 11.8], "range_without_RPBE": [0.0, 0.0, 0.0]}}}, "in_rev-vdW-DF2": {"apart": {"Ru(C2H5)Cp(CO)2*": "Ru to 3 Ru; C to 3 Ru; O to 1 Ru; C to 1 Ru", "H*": "H to 3 Ru"}, "along_the_path": {"before": {"eV_against_the_top_on_the_structures_mesh": -0.16, "parting_C17–H18_Å": 1.13, "bonded": "Ru to 3 Ru; C to 1 Ru; H to 1 Ru; C to 3 Ru (×2); O to 1 Ru (×2)"}, "top": {"eV_against_the_top_on_the_structures_mesh": 0.0, "parting_C17–H18_Å": 1.47, "bonded": "Ru to 3 Ru; C to 1 Ru; H to 1 Ru; C to 3 Ru (×2); O to 1 Ru (×2)"}, "after": {"eV_against_the_top_on_the_structures_mesh": -0.51, "parting_C17–H18_Å": 2.4, "bonded": "Ru to 3 Ru; C to 1 Ru; H to 3 Ru; C to 3 Ru (×2); O to 1 Ru (×2)"}}, "at_the_top": {"bonds_to_the_slab_Å": {"Ru1–Ru(s)": [2.75, 2.8, 2.86], "C17–Ru(s)": [2.1], "H18–Ru(s)": [1.71], "C19–Ru(s)": [2.19, 2.24, 2.28], "O20–Ru(s)": [2.2], "C21–Ru(s)": [2.22, 2.25, 2.27], "O22–Ru(s)": [2.17]}, "own_bonds_Å": {"Ru1–C2": 2.23, "C2–C5": 1.51, "Ru1–C9": 2.34, "Ru1–C11": 2.26, "C9–C11": 1.41, "Ru1–C13": 2.25, "C11–C13": 1.44, "Ru1–C15": 2.32, "C13–C15": 1.42, "Ru1–C17": 2.35, "C9–C17": 1.45, "C15–C17": 1.45, "Ru1–C19": 1.98, "C19–O20": 1.24, "Ru1–C21": 1.98, "C21–O22": 1.25}, "bader_charge_e": -0.95, "bader_charges_e": {"Ru1": 0.71, "C2": -0.11, "C5": 0.03, "C9": -0.09, "C11": -0.1, "C13": -0.1, "C15": -0.09, "C17": -0.23, "C19": 0.43, "O20": -1.06, "C21": 0.41, "O22": -1.06}, "work_function_eV": {"the_layer_alone": 5.28, "with_it": 4.52}, "wavenumbers_cm-1": "845i 60 77 84 94 127 139 152 164 184 193 251 265 271 282 295 305 327 338 346 375 409 416 423 444 456 552 563 589 665 803 805 816 823 869 892 944 954 983 1017 1031 1045 1103 1156 1161 1246 1272 1335 1351 1374 1393 1412 1429 1436 1443 1462 1650 2911 2964 2984 3015 3038 3113 3115 3144 3156", "to_the_nearest_spectators_Å": ["H8–H(l) 2.24", "O20–H(l) 2.41", "H16–H(l) 2.42"], "structure_Å": "Ru1 0.00 0.00 2.34; C2 1.33 0.82 3.93; H3 0.65 1.51 4.46; H4 1.51 -0.06 4.55; C5 2.64 1.52 3.65; H6 3.37 0.88 3.14; H7 3.09 1.81 4.62; H8 2.51 2.45 3.07; C9 -1.07 -2.02 2.87; H10 -0.68 -2.99 2.58; C11 -0.72 -1.31 4.04; H12 -0.04 -1.66 4.82; C13 -1.46 -0.07 4.05; H14 -1.45 0.68 4.84; C15 -2.26 -0.04 2.88; H16 -2.94 0.76 2.60; C17 -2.00 -1.22 2.09; H18 -3.15 -1.90 1.48; C19 1.68 -0.77 1.63; O20 2.64 -1.39 2.12; C21 0.18 1.83 1.62; O22 0.18 2.99 2.09; Ru(s) 0.33 -1.48 -0.01; Ru(s) -1.05 0.91 -0.02; Ru(s) 1.67 0.88 0.19; Ru(s) -2.37 -1.45 0.03; Ru(s) 3.07 -1.48 -0.03; Ru(s) 0.33 3.29 -0.05; H(l) 3.07 1.69 1.04; H(l) 4.58 -2.34 1.04; H(l) -3.70 2.44 1.03"}}, "run_times": ["a search for a fragment's layers with the learned potential PET-MAD (138 atoms): 2,236 s on 16 vCPUs (AMD EPYC).", "anneals by molecular dynamics, and relaxations with a learned potential, and not DFT (116 atoms): 110 s on one shared H100.", "relaxations with a learned potential, and not DFT (116 atoms): 1 s on one shared H100.", "rev-vdW-DF2 relaxation of a slab in our DFT code, 5 runs (116 atoms): 65 to 273 s each on 16 vCPUs (AMD EPYC, Intel Xeon).", "rev-vdW-DF2 single point on a slab in our DFT code, with a search for lower electronic states, 3 runs (116 atoms): 39 to 776 s each on 16 vCPUs (AMD EPYC).", "a search for a fragment's poses with the learned potential PET-MAD (122 atoms): 853 s on 16 vCPUs (AMD EPYC).", "a search for a step's saddles with the learned potential PET-MAD, 2 runs (122 to 138 atoms): 487 to 1,182 s each on 16 vCPUs (AMD EPYC).", "a search for a fragment's poses among spectators with the learned potential PET-MAD (138 atoms): 1,581 s on 16 vCPUs (AMD EPYC).", "rev-vdW-DF2 search for a saddle and its ends in our DFT code, with the learned potential PET-MAD choosing the steps (138 atoms): 2,762 s on 16 vCPUs (Intel Xeon).", "r²SCAN+rVV10 single point on a slab in our DFT code, with a search for lower electronic states, 2 runs (116 to 138 atoms): 354 to 365 s each on 16 vCPUs (AMD EPYC).", "optB88-vdW single point on a slab in our DFT code, with a search for lower electronic states, 2 runs (116 to 138 atoms): 90 to 263 s each on 16 vCPUs (AMD EPYC, Intel Xeon).", "RPBE single point on a slab in our DFT code, with a search for lower electronic states, 2 runs (116 to 138 atoms): 61 to 107 s each on 16 vCPUs (AMD EPYC).", "a run of our DFT code that needed more memory (138 atoms): 1,675 s on 16 vCPUs (Intel Xeon).", "rev-vdW-DF2 single point on a slab in our DFT code, with a search for lower electronic states (138 atoms): 665 s on 32 vCPUs (Intel Xeon).", "rev-vdW-DF2 force constants of an adsorbate by finite differences in our DFT code, 4 runs (138 atoms): 1,020 to 3,393 s each on 16 vCPUs (AMD EPYC, Intel Xeon)."]}